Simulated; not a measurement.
{"formula": "AgIn5Te8", "space_group": "P-42m", "property": "band gap under pressure", "method": {"name": "r²SCAN+rVV10, from cells of slightly less and more volume with the shape and atoms relaxed, at 0 K", "program": "dft", "known_error": "In our tests of r²SCAN on nine mostly stiff crystals without moments, the gap's dE/d ln V was on average 1.0 eV from the measured one and its dE/dP 7 meV per GPa, though a soft crystal's error per GPa can be many times that."}, "notes": ["The slopes leave out spin–orbit coupling, which can change them.", "The remaining notes are on the crystal's structure and ground state.", "r²SCAN+rVV10 puts Cu's and Ag's filled d levels too high, so such a compound's gap is typically 0.6 to 1.1 eV too narrow, and can close.", "With spin–orbit coupling a gap in r²SCAN+rVV10 is usually too narrow, so it needn't be nearer the real one than the gap without."], "caution": "Some of these results are doubtful; see the notes after them.", "values": {"gap_slope_with_pressure_meV_per_GPa": null, "gap_slope_with_log_volume_eV": null, "least_direct_gap_slope_with_log_volume_eV": -0.95, "hydrostatic_bulk_modulus_GPa": 29.3}, "structure": {"cell": {"a": 6.23, "c": 12.595}, "sites": [["Ag", "1a", 0, 0, 0], ["In", "1b", 0.5, 0.5, 0.5], ["In", "4m", 0, 0.5, 0.244], ["Te", "4n", 0.2232, 0.2232, 0.3877], ["Te", "4n", 0.2727, 0.2727, 0.8883]], "relaxed_in": "r²SCAN+rVV10", "starting_structure": "a calculated one from the Materials Project"}, "ground_state": {"method": "r²SCAN+rVV10", "program": "dft", "energy_above_hull_meV_per_atom": 0, "band_gap_eV": 0.74, "band_gap_with_spin_orbit_eV": 0.55, "magnetic_order": "none"}, "notes_on_the_results": {"notes": ["With 2% less and more volume (steps of 0.02 in ln V), and the shape and atoms relaxed, the pressure changes by +0.62 and −0.55 GPa, which is a bulk modulus of 29.3 GPa. Each 1% of volume changes a by 0.29% and c by 0.42%.", "The r²SCAN+rVV10 gap changes by +19 meV when squeezed and by −40 meV when stretched. Those make no single slope, as the top of the valence bands moves to another k-point when stretched. The squeezed side alone gives a dE/d ln V of −0.94 eV and the stretched side −1.99, and neither counts as a result.", "The least direct gap changes by +19 meV when squeezed and by −19 meV when stretched, so its dE/d ln V is −0.95 eV and its dE/dP is 32.4 meV per GPa.", "A slope of under 1 eV in the volume is within the method's error, so even its sign is unsure."]}, "run_times": {"this_property": ["r²SCAN+rVV10 relaxation in a fixed cell, 5 runs (14 atoms, 72 k-points): from 14 s (1 step) to 32 s (4 steps) on 16 vCPUs (AMD EPYC), summing to 2.0 min.", "r²SCAN+rVV10 single point with band energies, 3 runs (14 atoms, 72 k-points, bands at 46 k-points): 20 to 24 s each on 16 vCPUs (AMD EPYC), summing to 66 s.", "Together these used 50 vCPU-minutes."]}}